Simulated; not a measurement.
{"material": "amorphous Si₇₀Mg₃₀ oxynitride with 60% N", "nominal_atomic_percent": {"Mg": 13.0, "N": 34.0, "O": 22.67, "Si": 30.33}, "how_its_cells_were_made": "The learned potential PET-MAD-S 1.6 cooled 6 melts of about 100 atoms (starting temperature 3800 to 4200 K) at 84 to 93 K/ps, with its pressure corrected to DFT's, to 45% of their starting temperature, and then to 300 K in a few ps. VASP, in r²SCAN+rVV10 without spin, then relaxed each glass's atoms and volume at 0 K. Springs kept the hot anions from pairing. So fast a quench leaves more disorder than a real glass has, and the composition may really crystallise or unmix.", "cell": "Number 2 of 6. One cell's values scatter about the glass's.", "atoms_in_the_cell": {"Mg": 13, "N": 34, "O": 24, "Si": 31}, "structure": {"method": "A learned potential's quench, last relaxed in r²SCAN+rVV10 by our DFT code.", "cubic_cell_side_angstrom": 10.647, "positions_angstrom": {"Mg": [[8.65, 6.25, 3.03], [3.87, 6.48, 1.28], [10.54, 5.94, 8.24], [7.4, 2.5, 6.61], [2.04, 0.64, 6.67], [2.95, 5.08, 7.45], [5.51, 0.97, 4.16], [0.45, 10.27, 10.63], [8.76, 1.07, 0.91], [9.04, 10.26, 6.06], [6.91, 5.26, 7.95], [8.58, 7.14, 6.44], [2.63, 0.45, 2.62]], "N": [[0.9, 4.97, 6.72], [0.11, 10.52, 7.25], [8.68, 2.79, 1.95], [5.96, 2.76, 3.0], [9.03, 0.42, 9.61], [7.35, 8.75, 8.71], [2.85, 6.97, 8.24], [1.54, 2.44, 5.43], [4.89, 8.99, 7.35], [4.27, 6.96, 3.29], [0.62, 3.49, 2.81], [1.66, 7.0, 4.61], [9.56, 5.99, 4.97], [4.65, 0.77, 1.83], [2.9, 4.61, 4.02], [7.52, 8.91, 5.81], [6.74, 6.1, 9.83], [1.98, 5.58, 1.49], [8.09, 8.14, 2.88], [10.61, 7.58, 6.85], [9.83, 9.96, 1.66], [3.13, 3.1, 1.61], [4.66, 8.84, 1.42], [0.03, 3.96, 0.04], [9.81, 3.09, 5.28], [2.22, 9.07, 6.43], [3.87, 3.59, 6.37], [7.23, 10.07, 0.77], [6.12, 0.56, 9.07], [0.1, 2.57, 8.07], [5.93, 9.68, 3.48], [3.83, 1.0, 7.52], [3.05, 9.47, 3.82], [4.56, 4.91, 0.12]], "O": [[8.75, 6.43, 8.41], [0.71, 6.48, 9.94], [7.91, 4.35, 6.52], [8.73, 7.86, 0.17], [1.07, 8.86, 9.07], [3.62, 2.0, 3.91], [9.89, 5.48, 1.67], [6.58, 6.83, 6.92], [3.79, 9.87, 9.62], [6.78, 3.26, 10.3], [5.87, 3.0, 7.98], [0.31, 9.28, 4.32], [8.55, 1.16, 7.11], [4.35, 2.3, 10.06], [3.84, 6.66, 5.96], [8.65, 10.46, 4.08], [7.88, 4.5, 3.84], [2.75, 7.82, 0.19], [0.89, 1.45, 10.31], [0.32, 0.98, 3.47], [2.32, 3.72, 9.48], [2.11, 10.12, 1.05], [6.97, 4.94, 1.62], [5.86, 1.68, 5.85]], "Si": [[7.87, 7.27, 9.52], [8.81, 4.49, 5.18], [0.86, 2.87, 9.65], [3.51, 7.94, 7.01], [10.11, 10.24, 3.29], [4.74, 2.27, 6.89], [4.39, 8.62, 3.18], [1.84, 8.72, 4.7], [10.0, 3.74, 1.63], [9.79, 1.01, 8.16], [4.65, 10.44, 8.36], [5.74, 10.15, 1.71], [7.45, 9.13, 4.11], [1.95, 7.51, 9.48], [4.49, 2.35, 2.36], [3.37, 9.34, 0.44], [3.06, 3.21, 4.98], [2.16, 4.26, 2.49], [0.44, 6.37, 5.67], [7.48, 10.26, 9.58], [0.42, 3.33, 6.53], [8.47, 8.9, 1.42], [3.24, 6.28, 4.42], [0.32, 2.48, 4.14], [7.29, 3.61, 2.55], [0.74, 8.96, 7.4], [0.59, 5.51, 0.62], [3.55, 3.6, 10.64], [6.24, 4.86, 0.14], [6.49, 8.42, 7.16], [5.84, 2.23, 9.46]]}}, "density": {"method": "The volume that VASP's r²SCAN+rVV10 gave after the learned potential's quench.", "known_error": "It was 4% from the measured density (root mean square) in 45 oxide glasses and dense films.", "g_per_cm3": 2.82}, "thermal_conductivity": {"method": "Calculated by the harmonic theory of Allen and Feldman, in r²SCAN+rVV10 without spin, by our plane-wave PAW DFT code. That relaxed the cell's atoms again at its volume, to 0.003 eV/Å, and found its force constants by perturbation theory, at 500 eV and Γ. They were interpolated to 4×4×4 wavevectors, with the long-ranged forces of the Born charges. A mode's diffusivity sums its couplings to the others by the heat flux, and we gave that sum's delta function a Gaussian's standard deviation of 1.6 meV, which is four spacings of the lower half of the modes. The modes have Bose–Einstein statistics, and the structure is frozen at every temperature. Anharmonicity, the long free paths of sound waves, any electrons' heat and a film's interfaces are left out.", "known_error": "It usually reads low, and it failed its check on films. For about 55 bulk oxide glasses at room temperature, it gave a median 0.8 of the measured value, and 0.65 to 1.1 for eight in ten. About a quarter of those were measured as diffusivities, which we multiplied by our own heat capacities. For 19 oxide and nitride films the median was 0.8 too, but that range was 0.5 to 1.6, and it predicted the changes between one laboratory's films no better than assuming none. In–Zn and In–Ga–Zn oxides read 0.45 to 0.75, and no oxide of Hf or Zr could be checked. Other temperatures are nearly unchecked, and the cold values can be much lower still, as Si₃N₄'s was at 100 K.", "at_300_k_w_per_m_k": 1.17, "along_x_y_and_z_at_300_k_w_per_m_k": [1.09, 1.13, 1.3], "by_temperature_w_per_m_k": {"100 K": 0.464, "150 K": 0.727, "200 K": 0.923, "250 K": 1.07, "300 K": 1.17, "400 K": 1.31, "500 K": 1.4, "600 K": 1.45}}, "dielectric_response": {"method": "Perturbation theory in r²SCAN+rVV10 by our DFT code, on a shifted 2×2×2 mesh, with the ions' part from the harmonic modes at Γ. One soft mode can dominate that part in a cell.", "known_error": "These weren't themselves checked against measurements. In 356 oxide cells both constants were a median 2% above those of a method in VASP, whose static constant erred by about 25% against measured oxides. That one was 1.6 to 1.8 times too high for five of nine films with much La or Zr, and only 0.4 to 0.6 of the four highest measured constants, those of Nb₂O₅, SrTa₂O₆, LaLuO₃ and a bismuth borate.", "electronic_dielectric_constant": 3.3, "static_dielectric_constant": 8.35, "mean_born_charges_e": {"Mg": 2.06, "N": -2.27, "O": -1.93, "Si": 3.12}}, "run_times": ["r²SCAN+rVV10 relaxation, perturbation theory with a field and Allen–Feldman sums in our DFT code (102 atoms): 428 s on 16 vCPUs (AMD EPYC)."]}